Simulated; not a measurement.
{"material": "Cu(001) on AlF₃(01−12) (rhombohedral trifluoride structure)", "family": "metal films on oxides and halides", "design": {"metal": "Cu(001)", "substrate": "AlF3(01-12)"}, "interface": "Cu(001) on AlF₃(01−12) (rhombohedral trifluoride structure)", "metal_structure": "fcc", "model": "A clean film on a clean face, at 0 K. It is strained to a common cell with at least six of its atoms to a layer, and never to a smaller one or a multiple of that, even where the two lattices match, so it usually meets the face at many different sites. The work of adhesion is the work to part them, or twice the metal's surface energy if that is less. The contact angle follows from it by the Young–Dupré equation.", "method": "r²SCAN+rVV10 with PAW at 450 eV, in the DFT code. The learned potential PET-MAD searched for the face's reconstruction and the film's placing, and DFT relaxed the lowest that it found, with the ceramic's lower half held and the film's outer layers rigid. There is no dipole correction. Each material's crystal and surface energy, and an insulator's band edges, were calculated once beforehand, and aren't among this design's timed runs.", "check_against_measurements": {"summary": "The work of adhesion was compared with published wetting, mostly read at second hand (Harding 1970, Ogino 1973, Li 1992, Gladkikh 2015, and others). Nearly all is of liquid drops, whose works were divided by 0.78, the median ratio of the liquids' measured tensions to the calculated surface energies. On 46 pairs, changes were 0.73 J/m² off, against 0.84 for predicting none, but changes of substrate alone were no better than predicting none, and Fe, Co and Ni on silica came out about 1 J/m² too low. So the least change is supported only for a change of metal. A single contact angle, fitted to all pairs, does better, at 0.60. Pairs that reacted in the laboratory were left out, though some are allowed here, such as Ti on MgO. The angle was not scored, and the height and the barrier are unchecked. Three pairs that were found later, on Y₂O₃ and BaTiO₃, were missed by 0.4 to 0.6 J/m², and leave those figures nearly as they are. Only 16 of the listed crystals were compared, so the rest are unchecked, as are films of Sb, Bi and compounds.", "properties": {"work of adhesion": {"bar": "missed, with an error in a change of 0.73 J/m² where at most 0.45 was allowed, and 73% of signs right where 80% were needed", "least_change_taken_as_resolved": "0.8 J/m²"}}, "failed": {"a work of adhesion's change between two substrates": "an error in a change of 0.68 J/m², against a bar of 0.45 and 0.60 for predicting no change"}}, "warnings": ["This face is polar, so half of its outermost plane was moved to the slab's other side. A real one may be compensated otherwise."], "work_of_adhesion_J_per_m2": 0.41, "work_to_part_J_per_m2": 0.41, "work_to_part_before_sides_relax_J_per_m2": 0.45, "work_to_part_by_PET_MAD_J_per_m2": 0.35, "given_back_as_sides_relax_J_per_m2": {"film": 0.01, "ceramic": 0.03}, "contact_angle_degrees": 143, "metal_surface_energy_J_per_m2": 2.02, "ceramic_surface_energy_mean_of_both_faces_J_per_m2": 1.2, "first_layer_above_highest_ceramic_atom_angstrom": 2.06, "first_layer_to_nearest_ceramic_atom": {"Cu–F": {"least_angstrom": 2.15, "mean_angstrom": 2.85, "film_atoms": 15, "film_atoms_near_the_least": 4, "near_means_within_angstrom": 0.35}, "Cu–Al": {"least_angstrom": 3.71, "mean_angstrom": 4.03, "film_atoms": 15, "film_atoms_near_the_least": 8, "near_means_within_angstrom": 0.35}}, "in_the_top_angstrom_of_a_cell_of_the_bare_face": "1 F", "area_angstrom2": 96.1, "film_principal_strains": [0.0514, -0.0391], "angle_as_laid_between_film_shortest_in_plane_bond_and_face_shortest_repeat_degrees": 14.6, "k_mesh": [3, 3, 1], "electron_barrier_with_HSE06_edges_eV": 1.97, "ceramic_HSE06_gap_on_its_mesh_eV": 10.71, "barrier_range_over_the_middle_atoms_eV": 1.2, "barrier_definition": "The bulk's HSE06 conduction edge, lined up on the electrostatic potential at the slab's middle atoms, less the slab's r²SCAN+rVV10 Fermi level. The range is the span of those atoms' line-ups. That span is between single sites of a thin, relaxed slab, and isn't the mean's error. In 173 test designs the innermost atoms alone moved the mean by at most about 0.25 eV.", "bulk_HSE06_and_r2SCAN_edges_seconds_on_16_CPUs": 45, "crystals": ["AlF₃ is indexed in R-3c, with a = 4.802 Å, c = 12.491 Å, as DFT relaxed it. It started from the Crystallography Open Database's entry 1000467, which PET-MAD relaxed first."], "structure_relaxed_by_PET_MAD": {"cell_angstrom": [[0.0, 10.004, 0.0], [-9.603, -5.002, 0.0], [0.0, 0.0, 28.857]], "elements": ["F", "F", "F", "F", "F", "F", "F", "F", "F", "F", "F", "F", "Al", "Al", "Al", "Al", "Al", "Al", "Al", "Al", "F", "F", "F", "F", "F", "F", "F", "F", "F", "F", "F", "F", "F", "F", "F", "F", "F", "F", "F", "F", "F", "F", "F", "F", "Al", "Al", "Al", "Al", "Al", "Al", "Al", "Al", "F", "F", "F", "F", "F", "F", "F", "F", "F", "F", "F", "F", "F", "F", "F", "F", "F", "F", "F", "F", "F", "F", "F", "F", "Al", "Al", "Al", "Al", "Al", "Al", "Al", "Al", "F", "F", "F", "F", "F", "F", "F", "F", "F", "F", "F", "F", "Cu", "Cu", "Cu", "Cu", "Cu", "Cu", "Cu", "Cu", "Cu", "Cu", "Cu", "Cu", "Cu", "Cu", "Cu", "Cu", "Cu", "Cu", "Cu", "Cu", "Cu", "Cu", "Cu", "Cu", "Cu", "Cu", "Cu", "Cu", "Cu", "Cu", "Cu", "Cu", "Cu", "Cu", "Cu", "Cu", "Cu", "Cu", "Cu", "Cu", "Cu", "Cu", "Cu", "Cu", "Cu", "Cu", "Cu", "Cu", "Cu", "Cu", "Cu", "Cu", "Cu", "Cu", "Cu", "Cu", "Cu", "Cu", "Cu", "Cu"], "positions_angstrom": [[-1.917, 2.199, 5.5], [-1.917, 7.201, 5.5], [-6.719, -2.803, 5.5], [-6.719, 2.199, 5.5], [-3.512, 0.629, 6.813], [-3.512, 5.631, 6.813], [-8.314, 5.631, 6.813], [-8.314, 0.629, 6.813], [-3.908, 3.173, 6.856], [-3.908, -1.829, 6.856], [-8.71, -1.829, 6.856], [-8.71, 3.173, 6.856], [-4.8, 4.584, 7.382], [-4.8, -0.418, 7.382], [-9.601, -0.418, 7.382], [-9.601, 4.584, 7.382], [-2.433, 2.1, 7.082], [-2.433, 7.102, 7.082], [-7.235, -2.903, 7.082], [-7.235, 2.1, 7.082], [-1.445, 3.596, 7.564], [-1.445, 8.598, 7.564], [-6.246, -1.407, 7.564], [-6.246, 3.596, 7.564], [-1.032, 0.99, 7.54], [-1.032, 5.992, 7.54], [-5.834, 5.992, 7.54], [-5.834, 0.99, 7.54], [-2.861, 2.004, 8.924], [-2.861, 7.006, 8.924], [-7.662, -2.998, 8.924], [-7.662, 2.004, 8.924], [-4.255, 4.514, 9.027], [-4.255, -0.488, 9.027], [-9.056, -0.488, 9.027], [-9.056, 4.514, 9.027], [-0.957, 2.928, 10.357], [-0.957, 7.931, 10.357], [-5.759, -2.074, 10.357], [-5.759, 2.928, 10.357], [-1.443, 0.427, 10.357], [-1.443, 5.43, 10.357], [-6.245, 5.43, 10.357], [-6.245, 0.427, 10.357], [-2.401, 1.911, 10.707], [-2.401, 6.913, 10.707], [-7.202, -3.091, 10.707], [-7.202, 1.911, 10.707], [-4.802, 4.412, 10.707], [-4.802, -0.59, 10.707], [0.0, 4.412, 10.707], [0.0, 9.414, 10.707], [-3.364, 3.376, 11.121], [-3.365, -1.627, 11.122], [-8.168, -1.627, 11.122], [-8.166, 3.377, 11.12], [-3.831, 0.886, 11.122], [-3.829, 5.888, 11.121], [-8.63, -4.116, 11.123], [-8.63, 0.885, 11.121], [-0.468, 4.334, 12.538], [-0.492, 9.321, 12.522], [-5.271, -0.699, 12.528], [-5.283, 4.3, 12.525], [-1.84, 1.805, 12.42], [-1.828, 6.826, 12.423], [-6.622, -3.19, 12.409], [-6.643, 1.798, 12.422], [-3.405, 0.279, 13.957], [-3.405, 5.3, 13.878], [-8.221, 5.312, 13.921], [-8.226, 0.308, 14.044], [-3.866, 2.692, 13.956], [-3.849, 7.705, 13.981], [-8.656, -2.29, 13.886], [-8.653, 2.712, 13.873], [-4.837, 4.229, 14.306], [-4.86, -0.783, 14.31], [-0.059, 4.2, 14.323], [-0.041, 9.215, 14.293], [-2.392, 1.714, 14.052], [-2.38, 6.723, 14.055], [-7.192, -3.269, 14.032], [-7.189, 1.741, 14.058], [-1.53, 3.142, 14.602], [-1.498, 8.141, 14.635], [-6.328, -1.845, 14.609], [-6.309, 3.162, 14.633], [-1.082, 0.687, 14.662], [-1.101, 5.681, 14.69], [-5.894, 5.703, 14.632], [-5.879, 0.708, 14.629], [-4.297, 4.23, 15.935], [-4.403, -0.843, 15.964], [-9.214, -1.01, 15.97], [-9.082, 4.095, 15.91], [-8.071, 11.394, 18.068], [-7.413, 9.07, 18.064], [-6.814, 6.725, 18.081], [-6.197, 14.396, 18.079], [-10.656, 10.763, 18.064], [-10.04, 8.409, 17.951], [-9.359, 6.083, 18.061], [-8.753, 13.718, 17.964], [-13.186, 10.036, 17.948], [-12.569, 7.68, 18.059], [-11.888, 5.398, 18.071], [-11.331, 3.048, 18.082], [-5.561, 12.058, 18.07], [-14.459, 4.733, 17.968], [-13.858, 2.356, 18.048], [-7.152, 12.9, 19.778], [-6.468, 10.552, 19.775], [-5.826, 8.234, 19.77], [-5.196, 5.881, 19.771], [-9.676, 12.24, 19.773], [-9.064, 9.888, 19.766], [-8.417, 7.573, 19.769], [-7.793, 5.214, 19.773], [-12.281, 11.536, 19.767], [-11.611, 9.223, 19.748], [-10.944, 6.913, 19.768], [-10.317, 4.557, 19.777], [-14.16, 8.56, 19.765], [-13.547, 6.209, 19.768], [-12.903, 3.888, 19.777], [-8.091, 11.394, 21.577], [-7.451, 9.059, 21.577], [-6.811, 6.725, 21.577], [-6.17, 14.395, 21.577], [-10.652, 10.727, 21.577], [-10.012, 8.392, 21.577], [-9.371, 6.058, 21.577], [-8.731, 13.728, 21.577], [-13.213, 10.06, 21.577], [-12.572, 7.726, 21.577], [-11.932, 5.391, 21.577], [-11.292, 3.057, 21.577], [-5.53, 12.061, 21.577], [-14.493, 4.724, 21.577], [-13.853, 2.39, 21.577], [-7.131, 12.894, 23.357], [-6.49, 10.56, 23.357], [-5.85, 8.226, 23.357], [-5.21, 5.891, 23.357], [-9.692, 12.228, 23.357], [-9.051, 9.893, 23.357], [-8.411, 7.559, 23.357], [-7.771, 5.224, 23.357], [-12.252, 11.561, 23.357], [-11.612, 9.226, 23.357], [-10.972, 6.892, 23.357], [-10.332, 4.558, 23.357], [-14.173, 8.559, 23.357], [-13.533, 6.225, 23.357], [-12.892, 3.89, 23.357]]}, "structure_relaxed_by_DFT": {"cell_angstrom": [[0.0, 10.004, 0.0], [-9.603, -5.002, 0.0], [0.0, 0.0, 28.857]], "elements": ["F", "F", "F", "F", "F", "F", "F", "F", "F", "F", "F", "F", "Al", "Al", "Al", "Al", "Al", "Al", "Al", "Al", "F", "F", "F", "F", "F", "F", "F", "F", "F", "F", "F", "F", "F", "F", "F", "F", "F", "F", "F", "F", "F", "F", "F", "F", "Al", "Al", "Al", "Al", "Al", "Al", "Al", "Al", "F", "F", "F", "F", "F", "F", "F", "F", "F", "F", "F", "F", "F", "F", "F", "F", "F", "F", "F", "F", "F", "F", "F", "F", "Al", "Al", "Al", "Al", "Al", "Al", "Al", "Al", "F", "F", "F", "F", "F", "F", "F", "F", "F", "F", "F", "F", "Cu", "Cu", "Cu", "Cu", "Cu", "Cu", "Cu", "Cu", "Cu", "Cu", "Cu", "Cu", "Cu", "Cu", "Cu", "Cu", "Cu", "Cu", "Cu", "Cu", "Cu", "Cu", "Cu", "Cu", "Cu", "Cu", "Cu", "Cu", "Cu", "Cu", "Cu", "Cu", "Cu", "Cu", "Cu", "Cu", "Cu", "Cu", "Cu", "Cu", "Cu", "Cu", "Cu", "Cu", "Cu", "Cu", "Cu", "Cu", "Cu", "Cu", "Cu", "Cu", "Cu", "Cu", "Cu", "Cu", "Cu", "Cu", "Cu", "Cu"], "positions_angstrom": [[-1.917, 2.199, 5.5], [-1.917, 7.201, 5.5], [-6.719, -2.803, 5.5], [-6.719, 2.199, 5.5], [-3.512, 0.629, 6.813], [-3.512, 5.631, 6.813], [-8.314, 5.631, 6.813], [-8.314, 0.629, 6.813], [-3.908, 3.173, 6.856], [-3.908, -1.829, 6.856], [-8.71, -1.829, 6.856], [-8.71, 3.173, 6.856], [-4.8, 4.584, 7.382], [-4.8, -0.418, 7.382], [-9.601, -0.418, 7.382], [-9.601, 4.584, 7.382], [-2.433, 2.1, 7.082], [-2.433, 7.102, 7.082], [-7.235, -2.903, 7.082], [-7.235, 2.1, 7.082], [-1.445, 3.596, 7.564], [-1.445, 8.598, 7.564], [-6.246, -1.407, 7.564], [-6.246, 3.596, 7.564], [-1.032, 0.99, 7.54], [-1.032, 5.992, 7.54], [-5.834, 5.992, 7.54], [-5.834, 0.99, 7.54], [-2.861, 2.004, 8.924], [-2.861, 7.006, 8.924], [-7.662, -2.998, 8.924], [-7.662, 2.004, 8.924], [-4.255, 4.514, 9.027], [-4.255, -0.488, 9.027], [-9.056, -0.488, 9.027], [-9.056, 4.514, 9.027], [-0.957, 2.928, 10.357], [-0.957, 7.931, 10.357], [-5.759, -2.074, 10.357], [-5.759, 2.928, 10.357], [-1.443, 0.427, 10.357], [-1.443, 5.43, 10.357], [-6.245, 5.43, 10.357], [-6.245, 0.427, 10.357], [-2.401, 1.911, 10.707], [-2.401, 6.913, 10.707], [-7.202, -3.091, 10.707], [-7.202, 1.911, 10.707], [-4.802, 4.412, 10.707], [-4.802, -0.59, 10.707], [0.0, 4.412, 10.707], [0.0, 9.414, 10.707], [-3.357, 3.386, 11.062], [-3.357, -1.616, 11.064], [-8.159, -1.616, 11.062], [-8.159, 3.386, 11.063], [-3.841, 0.897, 11.061], [-3.839, 5.9, 11.062], [-8.641, -4.106, 11.063], [-8.641, 0.897, 11.062], [-0.453, 4.325, 12.482], [-0.459, 9.325, 12.475], [-5.259, -0.689, 12.475], [-5.257, 4.314, 12.477], [-1.888, 1.809, 12.411], [-1.876, 6.819, 12.407], [-6.682, -3.19, 12.407], [-6.684, 1.806, 12.407], [-3.41, 0.3, 13.878], [-3.406, 5.311, 13.862], [-8.215, 5.321, 13.898], [-8.218, 0.311, 13.923], [-3.856, 2.716, 13.878], [-3.849, 7.726, 13.88], [-8.651, -2.275, 13.856], [-8.65, 2.726, 13.838], [-4.824, 4.229, 14.29], [-4.835, -0.774, 14.285], [-0.035, 4.218, 14.297], [-0.027, 9.225, 14.28], [-2.4, 1.731, 14.091], [-2.395, 6.738, 14.082], [-7.199, -3.261, 14.084], [-7.2, 1.743, 14.084], [-1.508, 3.17, 14.538], [-1.493, 8.172, 14.547], [-6.305, -1.821, 14.543], [-6.3, 3.18, 14.548], [-1.068, 0.691, 14.58], [-1.07, 5.697, 14.586], [-5.861, 5.708, 14.566], [-5.863, 0.707, 14.563], [-4.31, 4.161, 15.902], [-4.347, -0.863, 15.904], [-9.165, -0.93, 15.92], [-9.095, 4.106, 15.879], [-8.049, 11.387, 17.981], [-7.414, 9.055, 17.992], [-6.818, 6.718, 17.978], [-6.194, 14.395, 18.008], [-10.656, 10.756, 17.99], [-10.072, 8.382, 17.944], [-9.34, 6.075, 17.963], [-8.725, 13.702, 17.961], [-13.154, 10.067, 17.941], [-12.573, 7.687, 17.974], [-11.882, 5.41, 17.983], [-11.337, 3.043, 17.998], [-5.556, 12.06, 18.02], [-14.489, 4.742, 17.957], [-13.856, 2.362, 17.98], [-7.141, 12.896, 19.72], [-6.482, 10.546, 19.718], [-5.833, 8.222, 19.702], [-5.203, 5.883, 19.7], [-9.679, 12.228, 19.703], [-9.06, 9.888, 19.692], [-8.416, 7.565, 19.697], [-7.787, 5.221, 19.709], [-12.267, 11.552, 19.714], [-11.613, 9.22, 19.702], [-10.948, 6.896, 19.704], [-10.322, 4.553, 19.698], [-14.155, 8.565, 19.7], [-13.534, 6.22, 19.705], [-12.896, 3.896, 19.706], [-8.09, 11.392, 21.484], [-7.45, 9.057, 21.484], [-6.809, 6.723, 21.484], [-6.169, 14.393, 21.484], [-10.65, 10.725, 21.484], [-10.01, 8.39, 21.484], [-9.37, 6.056, 21.484], [-8.73, 13.726, 21.484], [-13.211, 10.058, 21.484], [-12.571, 7.723, 21.484], [-11.931, 5.389, 21.484], [-11.291, 3.055, 21.484], [-5.529, 12.058, 21.484], [-14.492, 4.722, 21.484], [-13.852, 2.388, 21.484], [-7.129, 12.892, 23.265], [-6.489, 10.558, 23.265], [-5.849, 8.224, 23.265], [-5.209, 5.889, 23.265], [-9.69, 12.225, 23.265], [-9.05, 9.891, 23.265], [-8.41, 7.557, 23.265], [-7.77, 5.222, 23.265], [-12.251, 11.558, 23.265], [-11.611, 9.224, 23.265], [-10.971, 6.89, 23.265], [-10.33, 4.555, 23.265], [-14.172, 8.557, 23.265], [-13.531, 6.223, 23.265], [-12.891, 3.888, 23.265]]}, "run_times": ["search of a film's placings with PET-MAD (156 atoms): 60 s on 16 vCPUs (Intel Xeon).", "r²SCAN+rVV10 relaxation of a slab, 5 runs (60 to 156 atoms): 40 to 448 s each on 16 vCPUs (AMD EPYC, Intel Xeon).", "r²SCAN+rVV10 levels of a slab (156 atoms): 111 s on 16 vCPUs (AMD EPYC)."]}